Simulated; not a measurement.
{"formula": "K2GeI2Cl2", "space_group": "I4/mmm", "property": "band gap", "method": {"name": "HSE06, without phonons or spin–orbit coupling, but for the values that name the coupling", "program": "dft", "known_error": "In our tests on 31 oxides and halides of Zn, Cd, Ga, In, Ge, Sn or Sb, HSE06's gap was nearly always narrower than the measured one, by 0.55 eV on average."}, "notes": ["The change that spin–orbit coupling makes to the gap is from HSE06 made self-consistent with it.", "If this is a halide perovskite, its gap with the coupling is far too narrow: in our tests by 0.5 eV with germanium, and in static cubic cells by 1.1 to 2.1 with tin and 1.5 with lead.", "Coordinates of k are in the reciprocal axes of the conventional cell."], "values": {"band_gap_eV": 1.98, "gap_type": "direct", "valence_top_at": "zone-boundary point k = (0.5, 0.5, 0)", "conduction_bottom_at": "zone-boundary point k = (0.5, 0.5, 0)", "least_direct_gap_eV": 1.98, "band_gap_with_spin_orbit_eV": 1.91, "least_direct_gap_with_spin_orbit_eV": 1.91}, "structure": {"cell": {"a": 5.177, "c": 17.541}, "sites": [["K", "4e", 0, 0, 0.3727], ["Ge", "2a", 0, 0, 0], ["I", "4e", 0, 0, 0.1701], ["Cl", "4c", 0, 0.5, 0]], "relaxed_in": "r²SCAN+rVV10", "starting_structure": "a calculated one from the Open Quantum Materials Database"}, "ground_state": {"method": "r²SCAN+rVV10", "program": "dft", "energy_above_hull_meV_per_atom": 29, "band_gap_eV": 1.55, "band_gap_with_spin_orbit_eV": 1.49, "magnetic_order": "none"}, "run_times": {"this_property": ["HSE06 single point with band energies, 2 runs (7 atoms): 8 s (25 k-points, bands at 1 k-point) and 18 s (75 k-points, bands at 2 k-points) on 16 vCPUs (Intel Xeon).", "HSE06+SOC single point with band energies (7 atoms, 25 k-points, bands at 1 k-point): 40 s on 16 vCPUs (Intel Xeon).", "Together these used 18 vCPU-minutes."]}}